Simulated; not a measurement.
{"formula": "La2PdAg3", "space_group": "Pmm2", "property": "electric field gradients and quadrupole couplings", "method": {"name": "r²SCAN", "program": "our DFT code", "known_error": "In our tests on 74 crystals, 83 quadrupole couplings of various elements lay typically 10% from the measured ones, and within 25% four times in five, though small ones can be far off."}, "notes": ["The gradients are for atoms at rest. Vzz is the tensor's principal value of largest size. A coupling is the size of eQVzz/h, for the isotope's tabulated quadrupole moment Q (Stone, IAEA, INDC(NDS)-0833, 2021). A site's number counts its element's sites in the structure's order.", "The gradient at Pd is what is left of large parts that cancel. In our repeats of gradients over 0.3 × 10²¹ V/m² that passed our other checks, our DFT code's and VASP's sizes differed by over a quarter at 3 of 36 sites of Pd and 12 of 55 of Pt."], "caution": "Some of these results are doubtful; see the notes after them.", "structure": {"cell": {"a": 3.747, "b": 4.797, "c": 8.087}, "sites": [["La", "1a", 0, 0, 0], ["La", "1b", 0, 0.5, 0.4625], ["Pd", "1c", 0.5, 0, 0.3069], ["Ag", "1c", 0.5, 0, 0.6452], ["Ag", "1d", 0.5, 0.5, 0.1429], ["Ag", "1d", 0.5, 0.5, 0.8061]], "relaxed_in": "r²SCAN", "starting_structure": "a calculated one from the Alexandria database"}, "values": {"sites": {"La1": {"Vzz_1e21_V_per_m2": 5.69, "asymmetry": 0.29, "Vzz_axis": "along a", "isotope": "139La", "quadrupole_coupling_size_MHz": 28.4, "highest_NQR_line_MHz": 6.02}, "La2": {"Vzz_1e21_V_per_m2": 5.05, "asymmetry": 0.35, "Vzz_axis": "along a", "isotope": "139La", "quadrupole_coupling_size_MHz": 25.2, "highest_NQR_line_MHz": 5.33}, "Pd": {"Vzz_1e21_V_per_m2": 9.03, "asymmetry": 0.69, "isotope": "105Pd", "quadrupole_coupling_size_MHz": 144, "highest_NQR_line_MHz": 40.1}, "Ag1": {"Vzz_1e21_V_per_m2": 9.5, "asymmetry": 0.11}, "Ag2": {"Vzz_1e21_V_per_m2": 11.8, "asymmetry": 0.37}, "Ag3": {"Vzz_1e21_V_per_m2": 8.73, "asymmetry": 0.11}}}, "ground_state": {"method": "r²SCAN", "program": "our DFT code", "energy_above_hull_meV_per_atom": 39, "magnetic_order": "none"}, "notes_on_the_results": {"notes": ["At Pd, Ag1, Ag2 and Ag3, a coarser mesh of k-points may change the gradient by up to a quarter, or by 0.04 × 10²¹ V/m² where it is small."]}, "run_times": {"this_property": ["Our DFT code, r²SCAN single point with electric field gradients (6 atoms, 2,688 k-points): 40 s on 16 vCPUs (AMD EPYC).", "Our DFT code, r²SCAN single point with electric field gradients (6 atoms, 1,296 k-points): 80 s on 4 vCPUs (AMD EPYC).", "Together these used 16 vCPU-minutes."]}}